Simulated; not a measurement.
{"formula": "GeAsTe2", "space_group": "Pmmm", "property": "optical response and colour of a metal", "method": {"name": "r²SCAN+rVV10", "program": "dft", "known_error": "In our tests on 21 metals, its reflectance near 633 nm missed the measured one by 4 percentage points in the median, but by 19 to 28 in copper, TiN and AuAl₂, and in an earlier test by 38 in VN."}, "notes": ["The spectrum is that of independent particles, without local fields or spin–orbit coupling. The free electrons' damping isn't calculated, but taken as 0.1 eV. The transitions between bands are smeared by 0.1 eV, and their lifetimes, which would smooth peaks and dips, are left out.", "A reflectance is a flat surface's at normal incidence, and the colour is that of its mirror reflection in daylight. They and ε are means over polarisations. The film is free-standing and has that mean ε, and the sunlight is AM1.5G. The sphere is far smaller than the wavelength, and a value for a range is a mean over photon energy.", "The lowest plasmon is taken as the first energy at which ε₁ rises through zero with an ε₂ under 2, or under 5 if that zero is sharp. The strongest peak of energy loss can lie far higher."], "values": {"unscreened_plasma_energy_of_free_electrons_eV": 7.89, "least_unscreened_plasma_energy_over_polarisations_eV": 7.7, "polarisation_of_plasmon_and_onset": "none, as they are those of the mean ε", "lowest_plasmon_eV": 5.85, "interband_onset_eV": null, "reflectance_percent": {"450 nm": 84, "550 nm": 84, "633 nm": 85, "650 nm": 84}, "permittivity_at_633_nm": {"ε1": -37, "ε2": 23}, "interband_ε2": {"0.5 eV": 108, "0.75 eV": 69, "1 eV": 101, "1.25 eV": 60, "1.5 eV": 37, "2 eV": 21, "3 eV": 6.7, "5 eV": 0.94}, "plasmonic_quality_−ε1/ε2_at_633_nm": 1.6, "colour_CIELAB": {"L*": 94, "a*": 1, "b*": 0, "C*": 1}, "sunlight_absorbed_by_an_opaque_piece_percent": 15, "daylight_through_a_10_nm_film_percent": 14, "width_of_hyperbolic_range_eV": 0.0, "absorption_of_a_small_sphere_in_water_um2_per_um3": {"400 to 700 nm": 5.6, "700 to 1350 nm": 1.4}, "mean_interband_ε2_from_800_to_2500_nm": 72}, "structure": {"cell": {"a": 4.137, "b": 4.186, "c": 5.913}, "sites": [["Ge", "1a", 0, 0, 0], ["As", "1h", 0.5, 0.5, 0.5], ["Te", "1c", 0, 0, 0.5], ["Te", "1f", 0.5, 0.5, 0]], "relaxed_in": "r²SCAN+rVV10", "starting_structure": "a calculated one from the Alexandria database"}, "ground_state": {"method": "r²SCAN+rVV10", "program": "dft", "energy_above_hull_meV_per_atom": 109, "magnetic_order": "none"}, "notes_on_the_results": {"notes": ["The free electrons' plasma energy is 7.89 eV (7.7 along a, 7.9 along b and 8.0 along c). With the transitions between bands, the lowest plasmon lies at 5.85 eV, where the mean ε₁ rises through zero and ε₂, with the free electrons' part, is 0.98. By axis, the lowest plasmons are: 5.83 eV along a, 5.89 eV along b and 5.82 eV along c.", "Up to 8 eV, the mean ε₂ of the transitions between bands has local peaks of 113 at 0.9 eV and 8.7 at 7.0 eV. It is already over 1 at 0.3 eV, the lowest energy that is looked at, so no onset is given. A clear window, in which it stays under 1 just above the plasmon, is looked for only where the plasmon lies under 5 eV.", "The absorption of a small sphere of it in water has no strong, clear peak between 0.5 and 5 eV, but rises to 532 μm² per μm³ by 5 eV. The sphere's plasmon needs ε₁ near −3.5 and a small ε₂.", "From 7.03 eV to 7.10 eV, ε₁ is negative for one polarisation and positive for another, and that is the widest of several such stretches. But to count as hyperbolic it has to be larger in size than ε₂ in both, and no such range is 0.05 eV wide. Within that stretch it comes nearest at 7.05 eV, where ε is −0.27 + 9.3i along a, 0.44 + 7.8i along b and −0.44 + 8.9i along c.", "The remaining notes are on the crystal's structure and ground state.", "The crystal's structure is within 0.1 Å of space group P4/mmm.", "The crystal's relaxation began in space group Pmm2 with 4 atoms in the primitive cell, and ended within 0.03 Å of the higher symmetry of space group Pmmm."]}, "run_times": {"this_property": ["r²SCAN+rVV10 single point with independent-particle optics (4 atoms, 576 k-points, 29 empty bands): 16 min on 4 vCPUs (AMD EPYC)."]}}